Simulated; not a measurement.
{"film": "amorphous In–Ga–Zn oxide (In:Ga:Zn = 4:2:3)", "defect": "one N in place of an O", "series": "N atoms in place of O in amorphous In–Ga–Zn oxide (In:Ga:Zn = 4:2:3), from site to site", "method": "Plane-wave PAW DFT in our DFT code, at the one k-point (¼, ¼, ¼) and at the film's own fixed lattice. r²SCAN found the structures, with the middle of a smooth cutoff at 330 eV in the searches and then at 540 eV. HSE06, DD-PBE0 and HISS are single points at those structures, at 510 eV. DD-PBE0 has 1/ε∞ = 0.267 of exact exchange, by the film's calculated ε∞, and HISS is a double range-separated hybrid. An even number of electrons was relaxed without spin, and then tested for a lower magnetic state in r²SCAN, but not in the hybrids. \"HSE06, relaxed\" is no single point, but has each structure converged again in HSE06. At each charge DFT relaxed starting structures about the site. Where a first round of those gave a form of the wanted sort, with an even number of electrons, a learned potential proposed more. The lowest form of that sort was taken, which needn't be the lowest in the cell. Where hops were searched, it then settled, step by step, into any lower minimum that it reaches with its charge kept, either over less than 0.2 eV or, if that minimum is no hop away, by a way no higher than its lowest hop. The film wasn't annealed about it. At −1 it's the ion N³⁻ at the chosen O's site, or within 2.5 Å of it. At 0 that N has one hole, and at +1 it's bonded to a neighbouring O, wherever the two then lie. A lone N with two holes, or one that is bonded to several O, wasn't searched. A single hole counts as trapped if two atoms have at least 0.45 of its spin in r²SCAN, by Hirshfeld's moments. r²SCAN tends to spread a hole, and to distort the film too little about it. It may find none where a hybrid would, and the hybrids' single points may bind one too weakly. That, or a missed form, would make the correlation energy U too low. A formation energy has the Fermi level at the same method's conduction edge, counts N from ½N₂ and O from ½O₂ at rest, and has Kumagai and Oba's correction for a charge's images. A level (q/q′) is the Fermi level at which those charges' lowest forms tie. Unless they say otherwise, levels are counted from the same method's conduction edge in the perfect cell, with its atoms at rest, so a positive one is in the band. The valence edge is that cell's highest filled level, and a level under it means that the holes would rather be in the band. Two charges' forms may lie at different places, and what is calculated from both then includes the energy of that move. The edges are from a 2×2×2 mesh through Γ. Electrons that spread over more than a quarter of the atoms are the band's, and give no value. Atoms' charges and spins, lengths and harmonic wavenumbers are r²SCAN's, the last with all but the defect's own atoms held. A free energy adds the ideal gases, those atoms' modes and an O₂'s spin states, less the chosen O's three modes for each O of the film that those atoms include or replace, and no other change in the film's vibrations or edges. To see whether the glass itself had relaxed, each of r²SCAN's forms was undone and relaxed, which can miss a gain. A form one hop away wasn't, and may include one. It's the end of a hop that was recorded, and others may end lower. In, Ga and Zn count as bonded to O, F or N within 2.65, 2.35 and 2.5 Å, and to Cl within 0.35 more. Two anions are bonded within 2.1 Å, or 2.3 with Cl. A metal's count of O leaves out an added O₂. Its bond to O is broken or made if it passes that length by 0.15 Å on both sides. Coordinates are in Å from the middle of the defect's anions, or from the O that has most of a lone hole, as are a form's distances to the chosen site and to other forms. The film's change leaves out any atom that is added or taken out, with its bonds.", "film's_making": "The film is modelled by 6 cubic, periodic and stoichiometric cells of 168 atoms, with no surface and no hydrogen of their own. A learned potential cooled each from a melt, at 10 K/ps from 1,900 to 700 K, at no pressure. 2 more of this film's cells were dropped for beginning to crystallise. r²SCAN relaxed the cells to zero pressure, though a cube keeps a shear stress of about 1 GPa, and aged them: it put a vacancy (neutral, and +2) or a proton at each O, or a hydride beside each metal atom, relaxed, undid that and relaxed again, and kept any form that was over 0.04 eV lower with no O–O or metal–metal bond. A wider search can still find lower ones. A sputtered or ALD film isn't made so, and its structure may differ.", "known_errors": "At 30 sites of ten such defects in three compositions, r²SCAN's search was repeated with up to twice the starts and other random shakes. Of their 55 forms, 51 kept their energy within 0.05 eV. The other four differed by 0.3 to 0.5 eV (20 to 35% of r²SCAN's mean gap), two each way, so a search can miss a lower form. In cells four times as large, relaxed again in r²SCAN at the lower cutoff and with no new search, 55 formation energies moved by 0.13 eV, and 39 levels by 0.12 (root mean squares; both about 9% of that gap). Those of charged added O, of two holes and of two trapped electrons moved by up to 0.5. At the same structures, 16 r²SCAN levels differed in VASP by 0.04 eV, and 47 formation energies by 0.08 (root mean squares; 3 and 6% of that gap). From each method's conduction edge, 27 two-electron levels of added O, and of N, F or Cl in an O's place, lay on average 0.60 eV higher in r²SCAN than in the RPA with G₀W₀'s edge, and 0.42 higher in HSE06 (20 and 14% of G₀W₀'s gap). DD-PBE0's and HISS's differed from the RPA's by 2 and 4% of it (root mean squares).", "lab_check": "No energy or level of this defect in an amorphous film was compared with a measurement, so those and their trends with composition are unchecked. In crystals, the enthalpies of making Zn₃N₂, GaN and InN from their metals' oxides and N₂, with O₂ given off, were compared with measured ones, at 298 K and with r²SCAN's harmonic modes. HSE06's were 8% too low (0.39 eV for each N; a root mean square), which misses our bar of 0.2 eV, DD-PBE0's 8%, r²SCAN's 6% and HISS's 3%. HSE06's changes between metals were off by 22% of the measured changes, within our bar of 50%. In crystalline ZnO, the (0/−1) level's depth under the conduction edge was compared with a measured optical threshold. HSE06's was 45% too shallow (0.95 eV), which misses our bar of 0.3 eV, r²SCAN's 72%, DD-PBE0's 30% and HISS's 27%, though a threshold can overstate a level's depth. There HSE06 puts most of the neutral form's hole on N, as is observed. The level's change between oxides is unchecked. HSE06's gap of amorphous InGaZnO₄ is 21% under measured ones, and DD-PBE0's and HISS's are 8 to 9% over.", "cell": {"atoms": "In32 Ga16 Zn24 O96", "side_Å": 13.03, "film's_density_g/cm³": 6.04}, "site": "cell 6, site 86 (InGaZn), an O that was chosen at random, apart from its cell's others", "that_O_in_the_perfect_film": {"its_metals_(and_how_many_O_each_has)": "Ga at 1.83 Å (4 O), Zn at 2.03 Å (5 O), In at 2.18 Å (6 O)", "Bader_charge_e": -1.29, "electron's_potential_energy_over_the_mean_at_O_eV": 0.31, "atoms_within_3.5_Å_of_it_xyz": "O 0.00 0.00 0.00; Ga -1.11 -1.35 -0.53; Zn -0.69 1.45 -1.24; In 0.59 0.23 2.08; Zn 1.77 2.28 0.30; O -1.49 -0.24 2.56; O -2.81 -1.01 0.29; O -2.24 2.10 0.27; O 2.62 0.77 1.50; O -1.04 -2.93 0.46; O 0.59 2.49 1.88; O -1.46 -1.68 -2.29; O 1.69 -1.75 2.07; O 0.42 1.06 -2.99; O 0.49 3.06 -1.01; O 3.00 -1.38 -0.66; O -2.33 1.24 -2.20"}, "cell's_gap_eV": {"r²SCAN": 1.01, "HSE06": 2.14, "DD-PBE0": 3.0, "HISS": 3.04, "HSE06, relaxed": 2.21}, "calculated_static_permittivity_in_the_correction": 13.1, "charges": [{"charge": "+1", "starting_structures": "33", "it_is": "N bonded to an O", "bonds": ["O–N at 1.561 Å"], "its_anions": [{"atom": "O", "its_metals_(and_how_many_O_each_has)": "Zn at 1.98 Å (4 O), In at 2.12 Å (5 O), Zn at 2.30 Å (4 O)", "Bader_charge_e": -0.92}, {"atom": "N", "its_metals_(and_how_many_O_each_has)": "Ga at 1.98 Å (3 O), Zn at 2.05 Å (4 O), In at 2.24 Å (5 O)", "Bader_charge_e": -0.89}], "from_the_chosen_site_Å": 1.44, "film's_change": {"furthest_move": "O by 0.99 Å", "move_over_0.5_Å": "2 O", "bonds_broken": "1 Ga–O", "bonds_made": "1 Zn–O"}, "atoms_within_3.5_Å_xyz": "O -0.56 0.51 0.20; N 0.56 -0.51 -0.20; Zn 0.34 0.59 -1.92; Ga -0.30 -2.17 -0.83; Zn 0.03 2.26 0.92; In 1.56 -0.70 1.79; In -2.26 -0.37 1.12; O -0.55 -1.29 2.29; O 1.74 1.60 1.56; O -1.45 0.23 -2.45; O -2.01 -2.05 -0.05; O 1.54 2.12 -1.46; Zn 2.72 1.25 -0.11", "its_own_atoms'_wavenumbers_cm⁻¹": [699, 604, 526, 477, 331, 285], "formation_energy_eV": {"r²SCAN": 4.91, "HSE06": 5.06, "DD-PBE0": 5.44, "HISS": 5.62}, "of_which_the_images'_correction_in_r²SCAN_eV": 0.08, "to_add_for_a_free_energy_eV": {"against": "1 bar of N₂ and 0.2 bar of O₂", "100 °C": -0.05}}, {"charge": "0", "starting_structures": "7, of which 1 shared their charge with a band, or had no bond to hold it", "its_anions": [{"atom": "N", "its_metals_(and_how_many_O_each_has)": "Ga at 1.90 Å (3 O), Zn at 2.00 Å (4 O), In at 2.21 Å (5 O)", "Bader_charge_e": -1.13, "spin": 0.81}], "atoms_with_at_least_0.1_of_the_hole's_spin": [{"atom": "N", "its_metals_(and_how_many_O_each_has)": "Ga at 1.90 Å (3 O), Zn at 2.00 Å (4 O), In at 2.21 Å (5 O)", "Bader_charge_e": -1.13, "spin": 0.81, "is_the_defect's_own_atom": true}], "from_the_chosen_site_Å": 0.06, "film's_change": {"furthest_move": "O by 0.06 Å"}, "atoms_within_3.5_Å_xyz": "N 0.00 0.00 0.00; Ga -1.11 -1.44 -0.55; Zn -0.63 1.39 -1.30; In 0.65 0.18 2.11; Zn 1.77 2.22 0.28; O -1.47 -0.30 2.55; O -2.20 2.03 0.26; O -2.79 -1.07 0.27; O 0.63 2.46 1.87; O 2.68 0.72 1.51; O -1.03 -3.02 0.45; O 0.47 1.02 -3.03; O 0.53 3.03 -1.06; O -1.47 -1.76 -2.31; O 1.75 -1.82 2.09; O 2.98 -1.41 -0.66; O -2.29 1.22 -2.24", "formation_energy_eV": {"r²SCAN": 4.33, "HSE06": 4.4, "DD-PBE0": 4.4, "HISS": 4.46, "HSE06, relaxed": 4.39}}, {"charge": "−1", "starting_structures": "25", "it_is": "a nitride ion", "its_anions": [{"atom": "N", "its_metals_(and_how_many_O_each_has)": "Ga at 1.88 Å (3 O), Zn at 2.02 Å (4 O), Zn at 2.09 Å (4 O), In at 2.22 Å (5 O)", "Bader_charge_e": -1.55}], "from_the_chosen_site_Å": 0.42, "film's_change": {"furthest_move": "Zn by 1.39 Å", "move_over_0.5_Å": "2 Zn and 1 O", "bonds_broken": "1 Zn–O", "bonds_made": "1 In–O and 1 Ga–O"}, "atoms_within_3.5_Å_xyz": "N 0.00 0.00 0.00; Ga -1.31 -1.30 -0.37; Zn -1.00 1.48 -0.95; Zn 1.67 0.00 -1.26; In 0.28 0.30 2.18; Zn 1.43 2.48 0.54; O 0.16 1.11 -2.79; O 2.84 -1.29 -0.29; O 2.41 0.89 1.88; O -3.04 -0.96 0.46; O -1.80 -1.67 -2.11; O 2.51 1.86 -0.88; O -1.80 -0.18 2.71; O -1.35 -2.91 0.61; O 1.44 -1.74 2.37; O 0.11 3.19 -0.82; O 0.25 2.57 2.09; O -2.56 2.14 0.47; Ga 2.89 -0.88 1.50", "its_own_atoms'_wavenumbers_cm⁻¹": [614, 504, 437], "highest_filled_Kohn–Sham_level,_where_it's_over_the_valence_edge_and_lies_at_the_defect,_from_the_conduction_edge_eV": {"r²SCAN": -0.77, "HSE06": -1.76, "DD-PBE0": -2.6, "HISS": -2.55, "HSE06, relaxed": -1.84}, "formation_energy_eV": {"r²SCAN": 4.17, "HSE06": 4.04, "DD-PBE0": 3.72, "HISS": 4.09, "HSE06, relaxed": 3.99}, "of_which_the_images'_correction_in_r²SCAN_eV": 0.08, "to_add_for_a_free_energy_eV": {"against": "1 bar of N₂ and 0.2 bar of O₂", "100 °C": -0.05}}], "between_the_charges'_forms_in_r²SCAN_Å": {"+1 and 0": 1.4, "+1 and −1": 1.8, "0 and −1": 0.5}, "levels_from_the_conduction_edge_eV": {"(+1/−1)": {"r²SCAN": -0.37, "HSE06": -0.51, "DD-PBE0": -0.86, "HISS": -0.76}, "(+1/0)": {"r²SCAN": -0.59, "HSE06": -0.66, "DD-PBE0": -1.04, "HISS": -1.15}, "(0/−1)": {"r²SCAN": -0.15, "HSE06": -0.36, "DD-PBE0": -0.68, "HISS": -0.37, "HSE06, relaxed": -0.41}}, "those_levels_over_the_valence_edge_eV": {"(+1/−1)": {"r²SCAN": 0.64, "HSE06": 1.63, "DD-PBE0": 2.14, "HISS": 2.28}, "(+1/0)": {"r²SCAN": 0.43, "HSE06": 1.48, "DD-PBE0": 1.95, "HISS": 1.89}, "(0/−1)": {"r²SCAN": 0.86, "HSE06": 1.78, "DD-PBE0": 2.32, "HISS": 2.67, "HSE06, relaxed": 1.8}}, "correlation_energy_U,_the_second_electron's_level_less_the_first's_eV": {"r²SCAN": 0.43, "HSE06": 0.3, "DD-PBE0": 0.36, "HISS": 0.78}, "stablest_of_these_charges_at_the_conduction_edge,_before_any_hop": {"r²SCAN": "−1", "HSE06": "−1", "DD-PBE0": "−1", "HISS": "−1"}, "those_methods_agree_on_it": true, "formation_energy_of_this_site's_bare_vacancy,_before_any_settling_elsewhere,_by_charge_eV": {"+2": {"r²SCAN": 3.62, "HSE06": 3.85, "DD-PBE0": 4.63, "HISS": 4.97}, "0": {"r²SCAN": 3.98, "HSE06": 3.88, "DD-PBE0": 3.93, "HISS": 4.36, "HSE06, relaxed": 3.86}}, "energy_of_filling_it_from_½N₂,_with_electrons_at_the_conduction_edge_eV": {"from charge 0 to −1": {"r²SCAN": 0.2, "HSE06": 0.16, "DD-PBE0": -0.21, "HISS": -0.27, "HSE06, relaxed": 0.13}, "from charge +2 to −1": {"r²SCAN": 0.55, "HSE06": 0.19, "DD-PBE0": -0.91, "HISS": -0.88}}, "notes": ["At charge +1, relaxing in HSE06 led to another structure, with a move of 0.6 Å, so that has no value."], "note_on_the_runs": "A run of rough relaxations has up to four, with the time of all and the steps of the longest.", "run_times": ["rough r²SCAN relaxations of a search, in our DFT code, 32 runs (168 atoms): 66 to 1,864 s each on 4 vCPUs (AMD EPYC, Intel Xeon).", "relaxations with a learned potential, and not DFT, 2 runs (168 atoms): 6 to 7 s each on one shared H100.", "r²SCAN relaxation and single point, in our DFT code, 5 runs (168 atoms): 218 to 547 s each on 8 vCPUs (AMD EPYC, AMD EPYC 9755, Intel Xeon).", "single points in HSE06, DD-PBE0, HISS, with the search for lower states, in our DFT code, 3 runs (168 atoms): 53 to 101 s each on one H100.", "HSE06 relaxation and single point, in our DFT code, 4 runs (168 atoms): 25 to 53 s each on one H100.", "r²SCAN force constants by finite differences, in our DFT code, 3 runs (168 atoms): 210 to 893 s each on 8 vCPUs (AMD EPYC, AMD EPYC 9755).", "the molecule N₂ in each method, with its modes, in our DFT code (2 atoms): 489 s on 8 vCPUs (Intel Xeon).", "the molecule O₂ in each method, in our DFT code (2 atoms): 291 s on 8 vCPUs (AMD EPYC).", "rough r²SCAN relaxations of a search, in our DFT code (168 atoms): 51 s on 8 vCPUs (AMD EPYC).", "single points in HSE06, DD-PBE0, HISS, with the search for lower states, in our DFT code (168 atoms): 53 s on one H200.", "single points in r²SCAN, HSE06, DD-PBE0, HISS, with the search for lower states, in our DFT code (168 atoms): 136 s on one H200.", "single points in HSE06, with the search for lower states, in our DFT code (168 atoms): 36 s on one H200."]}